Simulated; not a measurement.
{"formula": "SrBe2N2", "space_group": "I4/mcm", "property": "point defect", "of": {"defect": "La on Sr's site"}, "method": {"name": "r²SCAN supercell at one k-point, searched from several starting structures in PBEsol, corrected for its size, and set against HSE06's band edges", "program": "VASP 6.6.1, with our DFT code for the band edges and the permittivity, and pydefect 0.10.1 for the correction"}, "notes": ["Charges from +1 to −1 were calculated, in a supercell of 80 atoms whose images lie 10.9 Å apart. There, at one mean-value k-point, away from Γ, VASP relaxed ten defect structures with PBEsol, and then, with r²SCAN, the best at each charge that the defect held. A relaxation stops, often at its first step in the second functional, once it is predicted to gain under 4 meV more in the first or 8 meV in the second, and that gain is counted. One that runs out of steps may have up to 50 meV left. The size correction (after Kumagai and Oba) uses a static permittivity of 10.3 to 15.2 by axis.", "The remaining notes are on the crystal's structure and ground state.", "The gap in r²SCAN is typically 20 to 30% too narrow, by our tests."], "caution": "Some of these results are doubtful; see the notes after them.", "values": {"host_band_gap_eV": 3.06, "stable_charges": [1, 0], "transition_levels": [{"charges": "+1/0", "above_valence_band_eV": 3.02, "below_conduction_band_eV": 0.04, "kind": "shallow donor"}], "formation_energy_with_fermi_level_at_valence_band_top_eV": {"+1": -2.68, "0": 0.35}, "formation_energy_with_fermi_level_in_mid_gap_eV": -1.14, "growth_for_these_energies": {"favours_the_defect": "most", "chemical_potentials_from_elements_at_0_K_eV": {"La": -0.54, "Sr": -0.37}, "in_equilibrium_with": ["solid LaBe₂N₂ from our own calculations"]}}, "structure": {"cell": {"a": 5.598, "c": 7.564}, "sites": [["Sr", "4a", 0, 0, 0.25], ["Be", "8h", 0.127, 0.627, 0], ["N", "8h", 0.3321, 0.8321, 0]], "relaxed_in": "r²SCAN", "starting_structure": "a measured one from the Crystallography Open Database"}, "ground_state": {"method": "r²SCAN", "program": "our DFT code", "energy_above_hull_meV_per_atom": 0, "magnetic_order": "none"}, "notes_on_the_results": {"notes": ["Aligned by the mean electrostatic potential, HSE06's valence-band top lies 0.67 eV below r²SCAN's, and its conduction-band bottom 0.07 eV above r²SCAN's, whose gap is 2.33 eV with the supercell's settings. Unless it is said below, a deep level stays put while those edges move, so its depth changes by that edge's shift.", "The level (+1/0) is shallow: no deeper state of its electron was found by a search that began in PBEsol, and a hydrogen-like model with a calculated band mass of 0.42 free-electron masses binds it by roughly 0.041 eV.", "At a charge of +1, it has 8 N at 2.74 Å and 8 Be at 2.90 Å, where Sr had 8 N at 2.81 Å and 8 Be at 2.91 Å.", "Where La has a partly filled d or f shell, its levels are less sure, since r²SCAN misplaces such a shell. At a charge of −1 the extra electrons spread widely from each of the search's usual starting structures that settled in PBEsol, whose conduction band lies too low. So four distorted starting structures were relaxed again at a k-point where that band lies 0.38 eV higher. None gave a settled structure with those electrons localised in the gap. A DX centre isn't ruled out.", "N₂ is taken as no richer than at 1000 K and 1 bar, and all else is at 0 K. With the Fermi level less than 2.68 eV above the valence-band top its energy is below zero, so it would form until it had pushed the Fermi level back.", "Only the nearest neighbours are listed, so longer bonds may be left out. HSE06 often makes so wide a gap too narrow, by a few tenths of an eV or, in the widest, by over 2 eV, so levels may lie further from one edge or both than is given, and one just inside the true gap may be missed. The edges' error also passes into the formation energies of charged states, and of those with a shallow or localised carrier."], "on_the_method": {"known_error": "Twenty donors' levels were 0.15 eV from measured ones on average, but the seven deeper than 0.1 eV were 0.4 off and the worst 1.4; formation energies were 0.5 eV off for Schottky and Frenkel pairs, nearly all in halides, and a like calculation of neutral oxygen vacancies was 0.8 eV off."}}, "run_times": {"this_property": ["Our DFT code, r²SCAN single point (10 atoms, 75 k-points): 5 s on 4 vCPUs (Intel Xeon 6975P-C).", "Our DFT code, HSE06 single point with band energies (10 atoms, 75 k-points, bands at 6 k-points): 44 s on 16 vCPUs (AMD EPYC).", "Our DFT code, r²SCAN single point with band energies (10 atoms, 6×6×6 k-mesh, bands at 4 k-points): 7 s on 4 vCPUs (Intel Xeon 6975P-C).", "Our DFT code, r²SCAN DFPT Γ-point phonons, permittivity and Born charges with their ground state (10 atoms, 5×5×5 k-mesh, further k-points of its own for the field's response): 14 s on 16 vCPUs (AMD EPYC).", "pydefect, finite-size charge corrections, 10 runs: 2 to 3 s each on 4 vCPUs (AMD EPYC), summing to 27 s.", "Its runs, timed or not, include those on the perfect crystal, and any on an element, but not those behind its hull of competing phases."]}}